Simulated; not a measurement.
{"property": "core-level binding energies and their shifts (XPS)", "surface": "Ru(0001), with a quarter layer of O in hcp hollows (2×2)", "species": "MoCl5 (molybdenum pentachloride), after a reaction on the surface. It is split into Cl4Mo (bonded to the surface's Ru) and Cl (bonded to the surface's Ru). Within the adsorbate 1 Mo–Cl bond opened.", "structure_from": "r²SCAN+rVV10 in our DFT code relaxed it, after a search with a learned potential. That search was for the whole adsorbate and met this product on the way, so other products may lie lower, and the barrier to it wasn't calculated. In that functional it lies at -5.03 eV from the clean slab and the free adsorbate.", "series": ["Core levels of the products of the adsorption of compounds of Mo on Ru(0001), with a quarter layer of O in hcp hollows (2×2), changing the ligands", "Core levels of the products of the adsorption of the compounds MCl5 on Ru(0001), with a quarter layer of O in hcp hollows (2×2), changing the central atom M", "Core levels of the products of the adsorption of MoCl5 on metals with adsorbed O, changing the metal, with its usual cover of O", "Core levels of the products of the adsorption of MoCl5 on the metals, nitrides and oxides that meet in selective deposition, changing the surface", "Core levels of the products of the adsorption of MoCl5 on Ru(0001), changing how the surface is ended"], "slab": "The slab was cut from the bulk crystal, with 4 atomic layers. The lowest 2 are held at the bulk's places. Here its cell has 64 Ru, 4 O, Mo and 5 Cl in all, on 1.01 nm², which makes 0.99 of the added species per nm².", "definition": "A binding energy is the energy that takes one electron out of that atom's core shell, with the other electrons relaxed and the nuclei held, as in the main line of an X-ray photoelectron spectrum (XPS). It counts from the Fermi level. For a shift from a gas, the clean face's work function is added. A shift is this line less the other, so that a positive one is a higher binding energy. Its initial-state part is the change in the depth of the shell's Kohn–Sham level without a hole, and its final-state part is the rest, which is negative where the hole is better screened. Satellites, multiplets and vibrations are left out.", "method": "Plane-wave PAW DFT in VASP 6.6.1, in r²SCAN, RPBE and PBEsol, all on that one structure, with a cutoff of 450 eV, real-space projectors, Gaussian smearing of 0.15 eV, a shifted 3×3 mesh, and the Coulomb kernel cut off across the vacuum. The PAW files are Ru, O, Mo_sv and Cl_GW. Each energy is the difference of two self-consistent total energies, with and without the hole (ΔSCF). The hole is spherical and has no spin, and the rest of the core is frozen. The runs have no spin. The electron goes to the Fermi level. Our own classical correction, for a charge and its mirror image with the calculated dipole, takes out the repulsion of the hole's periodic images. Charges are Bader's, from critic2, and count the hole's own. They're only a rough guide to a shift, since a hole makes its atom's basin swell, and the border between two atoms of one element moves easily. So a species' gain of Bader electrons overstates what the hole draws from the slab, most of all where its atom is bonded to the surface. A bond here is a distance within about 0.4 Å of the sum of two covalent radii.", "scale": "The calculation gives only differences, so each functional is made to match one measured line of each element, which no shift depends on: Mo 3d5/2 at 227.9 eV from the Fermi level in molybdenum (as given by the X-Ray Data Booklet); Cl 2p3/2 at 207.39 eV in HCl gas (as given by Beach, 1985); Ru 3d5/2 at 280 eV from the Fermi level in ruthenium (as given by the X-Ray Data Booklet).", "known_errors": "Our lab check was on faces of metals, clean and with atoms or small molecules. r²SCAN missed 19 measured shifts of the substrate's own top atoms by 0.07 eV on average, or 20% of their mean size (RPBE by 0.06 eV and PBEsol by 0.06 eV), and by 0.1 at most, and had the right sign in 15 of the 15 of 0.2 eV or more. It missed 34 binding energies by 0.20 eV on average, or 0.05% (RPBE by 0.26 eV and PBEsol by 0.27 eV), and by 0.7 at most. In a change of those from one species or surface to another it missed by 0.29 eV, or 23% of the changes' mean size. That met our own marks. It had no case like this one, with such a species on this sort of substrate, so these values' errors may be larger. A transition metal's own line in a compound is less sure: r²SCAN missed 6 measured shifts of Ti, Cr, Fe and Co between gases by 0.45 eV on average, or 18% (HSE06 by 0.30 eV). The scale of Mo is set in a metallic crystal, and carries over to other materials less well. On such scales r²SCAN's binding energies of gases were off from measurements by -0.1 to +0.1 eV for Sn, -1.2 to -0.3 eV for Ti, -1.1 to -0.3 eV for Cr, +0.3 to +0.4 eV for Fe and +0.2 to +0.9 eV for Co (at most 0.3%), and no other element was tested. A distance between such a line and another element's has that error too, and shifts between like compounds should be surer. On the molecules by which we chose the PAW files, r²SCAN's shifts differed on average from those of all-electron PySCF, whose whole core relaxes, by 0.17 eV for Mo (3%; 4 molecules; 0.04 eV in the final-state part alone), 0.09 eV for Cl (3%; 7 molecules; 0.03 eV in the final-state part alone) and 0.34 eV for Ru (5%; 3 molecules; 0.07 eV in the final-state part alone). In tests on Al, Cu or Ru, a line moved by 0.02 eV on average and 0.07 at most with the holes twice as far apart, at the same coverage (6 holes, in PBEsol); by 0.01 eV on average and 0.02 at most with a finer k-mesh (6 holes, in PBEsol); by 0.04 eV on average and 0.14 at most with a cutoff of 600 eV and exact projectors (6 holes, in r²SCAN). At the top of a tall species the holes' distance moved one by 0.11 eV. No thicker slab of a metal was tested. No shift of a surface species from a free molecule was checked against measurements, and such a one also has the error of the face's vacuum level. The lines are for this coverage, and include the field of the species in the other cells. In three PBEsol tests outside metals, a quarter of the coverage moved a line by 0.14 to 0.37 eV, or 14 to 27% of the species' change to the vacuum level. A line also depends on its structure: bonds 0.02 Å shorter moved one molecule's Hf 4f by 0.22 eV.", "substrate": {"about": "Its own lines are of a hole in a supercell of 96 atoms of the bulk crystal, at the slab's calculated lattice. The scales' crystals have lattices of their own, so even a pure metal's line can differ a little from the one that sets its scale.", "binding_energy_eV": {"Ru 3d5/2": {"r²SCAN": 279.99, "RPBE": 280.0, "PBEsol": 279.99}}, "clean_face's_work_function_eV": {"r²SCAN": 5.21, "RPBE": 5.02, "PBEsol": 5.3}, "work_function_with_the_species_in_r²SCAN_eV": 5.78}, "lines": [{"line": "Mo 3d5/2", "atom": "Mo1", "which_is": "Mo in Cl4Mo, bonded to 4 Cl, and to 3 Ru of the surface", "atoms_like_it_with_itself": 1, "bond_lengths_ang": {"Cl": [2.31, 2.42, 2.42, 2.43], "surface Ru": [2.66, 2.66, 2.66]}, "height_over_the_clean_face's_outermost_heavy_atom_ang": 1.0, "binding_energy_eV": {"r²SCAN": 228.65, "RPBE": 228.51, "PBEsol": 228.5}, "shifts": [{"from": "free Mo(CO)6's Mo bonded to 6 C", "eV": {"r²SCAN": -0.99, "RPBE": -1.18, "PBEsol": -1.0}, "initial-state_part_in_r²SCAN_eV": 2.35, "final-state_part_in_r²SCAN_eV": -3.34}], "in_r²SCAN": {"bader_charge_without_and_with_the_hole_e": [1.48, 1.05], "species'_gain_of_bader_electrons_with_the_hole": 1.25, "correction_for_the_hole's_images_already_included_eV": 0.0}}, {"line": "Cl 2p3/2", "atom": "Cl2", "which_is": "Cl, bonded to 3 Ru of the surface", "atoms_like_it_with_itself": 1, "bond_lengths_ang": {"surface Ru": [2.46, 2.51, 2.51]}, "height_over_the_clean_face's_outermost_heavy_atom_ang": 0.8, "binding_energy_eV": {"r²SCAN": 198.35, "RPBE": 198.45, "PBEsol": 198.52}, "shifts": [{"from": "free HCl's Cl bonded to H", "eV": {"r²SCAN": -3.83, "RPBE": -3.92, "PBEsol": -3.57}, "initial-state_part_in_r²SCAN_eV": 0.77, "final-state_part_in_r²SCAN_eV": -4.6}], "in_r²SCAN": {"bader_charge_without_and_with_the_hole_e": [-0.41, 0.01], "species'_gain_of_bader_electrons_with_the_hole": 0.65, "correction_for_the_hole's_images_already_included_eV": 0.0}}, {"line": "Cl 2p3/2", "atom": "Cl3", "which_is": "Cl in Cl4Mo, bonded to Mo, and to Ru of the surface", "atoms_like_it_with_itself": 3, "bond_lengths_ang": {"Mo": [2.42], "surface Ru": [2.43]}, "height_over_the_clean_face's_outermost_heavy_atom_ang": 1.2, "binding_energy_eV": {"r²SCAN": 198.5, "RPBE": 198.57, "PBEsol": 198.62}, "shifts": [{"from": "free HCl's Cl bonded to H", "eV": {"r²SCAN": -3.68, "RPBE": -3.8, "PBEsol": -3.47}, "initial-state_part_in_r²SCAN_eV": 0.76, "final-state_part_in_r²SCAN_eV": -4.44}], "in_r²SCAN": {"bader_charge_without_and_with_the_hole_e": [-0.45, 0.0], "species'_gain_of_bader_electrons_with_the_hole": 0.72, "range_of_the_like_atoms'_initial-state_shifts_from_this_one_eV": [-0.08, 0.0], "correction_for_the_hole's_images_already_included_eV": -0.01}}, {"line": "Cl 2p3/2", "atom": "Cl4", "which_is": "Cl in Cl4Mo, bonded to Mo", "atoms_like_it_with_itself": 1, "bond_lengths_ang": {"Mo": [2.31]}, "height_over_the_clean_face's_outermost_heavy_atom_ang": 3.4, "binding_energy_eV": {"r²SCAN": 197.33, "RPBE": 197.45, "PBEsol": 197.5}, "shifts": [{"from": "free HCl's Cl bonded to H", "eV": {"r²SCAN": -4.85, "RPBE": -4.92, "PBEsol": -4.59}, "initial-state_part_in_r²SCAN_eV": -0.68, "final-state_part_in_r²SCAN_eV": -4.17}], "in_r²SCAN": {"bader_charge_without_and_with_the_hole_e": [-0.48, 0.02], "species'_gain_of_bader_electrons_with_the_hole": 0.9, "correction_for_the_hole's_images_already_included_eV": -0.09}}, {"line": "Ru 3d5/2", "atom": "Ru5", "which_is": "surface Ru bonded to O and 9 Ru, and to Cl of the species", "atoms_like_it_with_itself": 2, "bond_lengths_ang": {"O": [2.0], "Ru": "2.58 to 2.86", "species Cl": [2.51]}, "height_over_the_clean_face's_outermost_heavy_atom_ang": -1.1, "binding_energy_eV": {"r²SCAN": 280.19, "RPBE": 280.17, "PBEsol": 280.18}, "shifts": [{"from": "the substrate's own line", "eV": {"r²SCAN": 0.19, "RPBE": 0.18, "PBEsol": 0.19}, "initial-state_part_in_r²SCAN_eV": 0.24, "final-state_part_in_r²SCAN_eV": -0.05}], "in_r²SCAN": {"bader_charge_without_and_with_the_hole_e": [0.34, 0.01], "correction_for_the_hole's_images_already_included_eV": 0.0}}, {"line": "Ru 3d5/2", "atom": "Ru6", "which_is": "surface Ru bonded to 9 Ru, and to Cl of the species", "atoms_like_it_with_itself": 4, "bond_lengths_ang": {"Ru": "2.57 to 2.71", "species Cl": [2.46]}, "height_over_the_clean_face's_outermost_heavy_atom_ang": -1.2, "binding_energy_eV": {"r²SCAN": 279.58, "RPBE": 279.61, "PBEsol": 279.64}, "shifts": [{"from": "the substrate's own line", "eV": {"r²SCAN": -0.42, "RPBE": -0.38, "PBEsol": -0.35}, "initial-state_part_in_r²SCAN_eV": -0.35, "final-state_part_in_r²SCAN_eV": -0.07}], "in_r²SCAN": {"bader_charge_without_and_with_the_hole_e": [0.12, -0.18], "correction_for_the_hole's_images_already_included_eV": 0.0}}, {"line": "Ru 3d5/2", "atom": "Ru7", "which_is": "surface Ru bonded to O and 9 Ru, and to Mo of the species", "atoms_like_it_with_itself": 3, "bond_lengths_ang": {"O": [1.99], "Ru": "2.51 to 2.88", "species Mo": [2.66]}, "height_over_the_clean_face's_outermost_heavy_atom_ang": -1.2, "binding_energy_eV": {"r²SCAN": 280.12, "RPBE": 280.11, "PBEsol": 280.09}, "shifts": [{"from": "the substrate's own line", "eV": {"r²SCAN": 0.12, "RPBE": 0.11, "PBEsol": 0.1}, "initial-state_part_in_r²SCAN_eV": 0.09, "final-state_part_in_r²SCAN_eV": 0.03}], "in_r²SCAN": {"bader_charge_without_and_with_the_hole_e": [0.23, -0.1], "range_of_the_like_atoms'_initial-state_shifts_from_this_one_eV": [-0.1, 0.0], "correction_for_the_hole's_images_already_included_eV": 0.0}}], "agreement_of_the_functionals": {"shifts_whose_sign_they_agree_on": 7, "shifts_whose_sign_they_disagree_on": 0, "their_mean_span": "0.19 eV, or 9% of the shifts' mean size"}, "clean_face's_top_atoms'_binding_energies_in_r²SCAN_eV": ["Ru bonded to O and 9 Ru, 1.1 Å deep: 280.10", "Ru bonded to 9 Ru, 1.2 Å deep: 279.49", "Ru bonded to 12 Ru, 3.2 Å deep: 280.20"], "structure": {"about": "In Å, with z along the outward normal. The atoms with lines are numbered, and the rest of the species and the slab's nearest atoms follow.", "cell_ang": [[10.788, 0.0, 0.0], [-5.394, 9.343, 0.0], [0.0, 0.0, 21.0]], "atoms": ["Mo1 0.00 0.00 0.00", "Cl2 -1.23 -5.52 -0.23", "Cl3 0.01 2.42 0.12", "Cl4 0.00 0.00 2.31", "Ru5 -1.41 -3.92 -2.17", "Ru6 -0.01 -6.22 -2.25", "Ru7 1.25 0.73 -2.23", "Cl -2.09 -1.22 0.12", "Cl 2.10 -1.21 0.12", "O 2.71 1.49 -1.11", "O 0.07 -3.09 -1.11", "Ru -2.68 -1.54 -2.22", "Ru 0.00 3.09 -2.22", "Ru 2.67 -1.54 -2.23", "Ru -2.70 -6.16 -2.17", "Ru 0.00 -1.45 -2.23", "Ru -1.28 0.74 -2.21", "Ru -0.01 1.55 -4.30", "Ru 1.33 -0.77 -4.31", "Ru 0.00 -7.81 -4.27", "Ru 1.37 -5.44 -4.27", "Ru -1.38 -5.43 -4.28", "Ru -2.69 -3.13 -4.27", "Ru -4.00 -3.92 -2.21", "Ru 1.27 -8.60 -2.20", "Ru 2.69 -6.14 -2.20", "Ru 2.71 1.57 -4.35", "Ru -1.26 -8.63 -2.21", "Ru 1.45 -3.94 -2.21", "Ru 0.00 -3.13 -4.35", "O 2.64 -7.75 -1.06"]}, "run_times": ["the ground state of a slab in VASP, in PBEsol and then RPBE and then r²SCAN (74 atoms): 1,621 s on 16 vCPUs (AMD EPYC).", "a core hole of a slab in VASP, in PBEsol and then RPBE and then r²SCAN, 7 runs (74 atoms): 1,311 to 2,587 s each on 16 vCPUs (AMD EPYC, Intel Xeon)."]}